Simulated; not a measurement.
{"formula": "Ag3MnSe4", "space_group": "I-42m", "property": "relaxed structure and formation energy", "method": {"name": "r²SCAN+rVV10", "program": "dft"}, "notes": ["A learned potential took the relaxation's first steps, and DFT finished it. No distortion of lower symmetry was looked for, except any that an order of spins or orbitals brings, so the crystal may be unstable against one.", "The hull is built from a list of measured and predicted phases of these elements, in the same method. Most of those were relaxed by a learned potential and then loosely by DFT, which in a few left the potential's cell as it was.", "In our tests the cohesive energies of 22 transition metals missed by 0.4 eV per atom on average, and a compound carries its elements' errors in proportion.", "The states at the Fermi level are averaged over about 0.1 eV.", "A label such as Ag1 counts that element's sites, in the structure's order.", "The formation energy is relative to fcc Ag, antiferromagnetic δ-Mn (lower in r²SCAN+rVV10 than its usual form) and trigonal Se.", "Our list of phases has no other structure of this formula, so none was compared.", "Without a U, r²SCAN+rVV10 can turn an insulating sulfide or selenide with moments into a metal, as r²SCAN did GaV₄S₈ in our tests, though most such metals had no gap in HSE06 either.", "r²SCAN+rVV10 can give a metal moments that are too large, or that the real one lacks, and can choose the wrong order."], "values": {"formation_energy_eV_per_atom": -0.172, "energy_above_hull_meV_per_atom": 158, "cohesive_energy_eV_per_atom": 3.14, "band_gap_eV": 0.0, "states_at_fermi_level_per_eV_per_atom": 0.54, "unenhanced_sommerfeld_coefficient_mJ_per_K2_per_mol_of_atoms": 1.27, "density_g_per_cm3": 5.84, "volume_Å3_per_atom": 24.68, "magnetic_order": "ferromagnetic", "kind_of_order_is_decided_in_this_method": true, "net_moment_μB_per_formula_unit": 2.03, "dimensions_of_bonding": 3, "is_polar": false, "nearest_neighbours_Å": {"Mn–Se": 2.34, "Ag–Se": 2.59}, "neighbours": {"Ag1": "4 Se at 2.60 Å [AgSe₄ tetrahedron, angles 105 to 119°]", "Ag2": "4 Se at 2.59 Å [AgSe₄ tetrahedron]", "Mn": "4 Se at 2.34 Å [MnSe₄ tetrahedron]", "Se": "1 Mn at 2.34 Å and 3 Ag (2 at 2.59 and 1 at 2.60 Å)"}, "lowest_mixture_of_other_formulas": [{"formula": "Ag2Se", "space_group": "P2_12_12_1", "share_of_atoms": 0.5, "formation_energy_eV_per_atom": -0.125, "structure_is_from": "the Materials Project"}, {"formula": "MnSe2", "space_group": "P-3m1", "share_of_atoms": 0.375, "formation_energy_eV_per_atom": -0.685, "structure_is_by_analogy": true}, {"formula": "AgSe2", "space_group": "Pa-3", "share_of_atoms": 0.125, "formation_energy_eV_per_atom": -0.088, "structure_is_by_analogy": true}], "energy_above_that_mixture_meV_per_atom": 158}, "structure": {"cell": {"a": 5.905, "c": 11.324}, "sites": [["Ag", "2a", 0, 0, 0], ["Ag", "4d", 0, 0.5, 0.25], ["Mn", "2b", 0, 0, 0.5], ["Se", "8i", 0.2314, 0.2314, 0.384]], "relaxed_in": "r²SCAN+rVV10", "before_relaxation": {"source": "a calculated one from the Alexandria database", "space_group": "I-42m", "cell": {"a": 5.96, "c": 11.48}, "sites": [["Ag", "2a", 0, 0, 0], ["Ag", "4d", 0, 0.5, 0.25], ["Mn", "2b", 0, 0, 0.5], ["Se", "8i", 0.2255, 0.2255, 0.3865]]}}, "notes_on_the_results": {"notes": ["Through its 4 Se, each Ag shares corners with 8 Ag (Ag–Se–Ag 104 to 108°) and 4 Mn. Through its 4 Se, Mn shares corners with 12 Ag.", "The MnSe₂ in the mixture lies 50 meV per atom below a measured form, which is in space group Pa-3 (COD 1010097)."], "on_the_method": {"known_error": "On compounds with a large volume per atom in our tests, it missed measured formation enthalpies by 0.06 eV per atom and volumes by 1.7% on average. Its competing phases and elements may have used any of our builds. Put on one zero, their energies agreed within 0.13 meV per atom in nine of ten, but about one magnetic run in fifty ended in another state."}}, "run_times": {"relaxation_and_ground_state": ["The learned potential PET-OMat, first guess at the structure, which DFT may not use (8 atoms): 8 s on 4 vCPUs (AMD EPYC).", "r²SCAN+rVV10 single point, 6 runs (8 atoms, spin-polarised): from 13 s (75 k-points, light settings) to 21 s (200 k-points, light settings) on 4 vCPUs (AMD EPYC), summing to 1.7 min.", "r²SCAN+rVV10 single point, 6 runs (spin-polarised): from 12 s (16 atoms, 100 k-points, light settings) to 41 s (32 atoms, 50 k-points, light settings) on 16 vCPUs (AMD EPYC), summing to 2.3 min.", "r²SCAN+rVV10 relaxation, 4 runs (spin-polarised): from 21 s (8 atoms, 200 k-points, 7 steps) to 72 s (8 atoms, 432 k-points, 6 steps) on 16 vCPUs (AMD EPYC), summing to 3.1 min.", "r²SCAN+rVV10 single point with band energies, 2 runs (8 atoms, 432 k-points, spin-polarised): 23 s (bands at 33 k-points) and 32 s (bands at 183 k-points) on 16 vCPUs (AMD EPYC).", "Together these used 1.8 vCPU-hours."]}}